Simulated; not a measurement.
{"formula": "CaLaNiPd", "space_group": "Amm2", "property": "plasma frequency and Fermi velocity", "method": {"name": "r²SCAN", "program": "The DFT code and BoltzTraP2 26.3.1", "known_error": "In our tests on 28 metals, its plasma frequencies missed the measured ones by 13% in the median and were mostly too high, most of all in the magnets Fe and FeSn, at 1.7 and 2.6 times the measured."}, "notes": ["BoltzTraP2 interpolated the bands from 342 irreducible k-points. The sums over the Fermi surface are at 300 K, without spin–orbit coupling. The plasma frequency is Drude's, unscreened. All electrons are taken to have one mean free path λ, which isn't calculated. Correlations that make electrons heavier are left out."], "values": {"plasma_frequency_eV": 3.79, "rms_fermi_velocity_1e5_m_per_s": 4.79, "resistivity_times_mean_free_path_1e-16_ohm_m2": 17.2, "lowest_plasma_frequency_eV": 3.4, "highest_plasma_frequency_eV": 4.09, "resistivity_times_mean_free_path_along_best_axis_1e-16_ohm_m2": 15.5, "resistivity_times_mean_free_path_along_worst_axis_1e-16_ohm_m2": 20.7}, "structure": {"cell": {"a": 4.2, "b": 3.991, "c": 11.102}, "sites": [["Ca", "2a", 0, 0, 0], ["La", "2b", 0.5, 0, 0.2783], ["Ni", "2a", 0, 0, 0.7165], ["Pd", "2b", 0.5, 0, 0.5694]], "relaxed_in": "r²SCAN", "starting_structure": "a calculated one from the Alexandria database"}, "ground_state": {"method": "r²SCAN", "program": "dft", "energy_above_hull_meV_per_atom": 48, "magnetic_order": "none"}, "notes_on_the_results": {"notes": ["The plasma frequency is 4.09 eV along a, 3.84 along b and 3.40 along c, with a root mean square of 3.79. On their own k-mesh, these sums have 0.56 states per eV and atom at the Fermi level.", "The resistivity times λ is 15.5 × 10⁻¹⁶ Ω m² along a, 16.3 along b and 20.7 along c, with a harmonic mean of 17.2."]}, "run_times": {"this_property": ["r²SCAN single point with band energies, 3 runs (4 atoms, 480 k-points): from 19 s (bands at 156 k-points) to 23 s (bands at 320 k-points) on 4 vCPUs (AMD EPYC), summing to 62 s.", "BoltzTraP2, band interpolation and Boltzmann transport, 2 runs (4 atoms, 2 bands): 3 s (342 irreducible k-points) and 4 s (156 irreducible k-points) on 4 vCPUs (AMD EPYC).", "Together these used 4.6 vCPU-minutes."]}}